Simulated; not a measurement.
{"property": "capture of carriers at a defect's level", "host": "β-Si₃N₄", "formula": "Si3N4", "space_group": "P6_3/m", "defect": "an interstitial N", "symbol": "N_i", "level": "(-2/-3)", "method": "Every value is calculated by DFT, and not measured, in our plane-wave PAW DFT code. Each is under its method's name: the screened hybrid HSE06; DD-r²SCAN, which is r²SCAN with a share of 1/ε∞ = 0.248 of unscreened exact exchange; the middle-range hybrid HISS; or plain r²SCAN, whose gap is too narrow. The cell has 168 sites, on r²SCAN's lattice, with one mean-value k-point and smooth cutoffs centred on 480 eV (HSE06 and HISS) and 510 eV (DD-r²SCAN and r²SCAN). Each charge's start came from a search of many sites, shapes and spins in r²SCAN and HSE06. HSE06 relaxed those starts. To find two states that a downhill path joins, one charge's structure is then given the other charge and relaxed. Each method relaxed both states at those spins, and followed each along the line through the minima, with closed shells kept unpolarised. Lower electronic states were searched for at both minima's structures, and not at the other points. The points take a looser SCF tolerance than the default, which moved a test's energy by under 0.2 meV. Where the carrier leaves its orbital on the defect, the difference of the two curves is extended as a straight line. Levels have Kumagai and Oba's correction (Phys. Rev. B 89, 195205), and count from that method's own band edges. The ions beyond the cell are added, as a second vibration that a point charge displaces, to the relaxation energies, Huang–Rhys factors, light, barriers and cross-sections. Cross-sections follow Alkauskas, Yan and Van de Walle (Phys. Rev. B 90, 075202), on each method's anharmonic curves. All take HSE06's electron–phonon coupling with the bands within 26 meV of the edge, uncorrected for the cell's charge, and a point charge's Sommerfeld factor at HSE06's harmonic mean mass. That analysis is by our own code. There is no spin–orbit coupling, dispersion term, vibrational entropy or narrowing of the gap by vibrations.", "lab_check": {"result": "This kind missed most of the marks that were set before it was compared with measurements. Only its levels passed. The figures are HSE06's, mostly for Si, Ge and GaN, and no gate oxide or silicon nitride was checked.", "levels": "Passed in HSE06 and DD-r²SCAN, and missed in the other two. 55 of 57 were found, and missed by 0.13 eV on average (10% of the gap), and by up to 0.67. DD-r²SCAN's missed by 0.13, HISS's by 0.18 and r²SCAN's by 0.28. Differences within a host missed by 0.14 eV, which is 90% of their mean size, though those over 0.2 eV had the right sign in 93% of pairs. The only three in oxides (Ga₂O₃ and ZnO) were all about 0.4 eV too shallow (34 to 71% of their depth). HSE06's gaps of GaN and AlN are 8% too narrow, and the other hybrids' 5 to 16% too wide. Oxides' gaps may be further off.", "relaxation_energies": "Missed. 20 were too large by 0.17 eV on average (53% of the measured mean), as an offset and not a factor, and the other hybrids' were larger still. In GaN about 0.07 eV of that comes from how the measured ones are defined. Changes within a host were good to 28%, and those over 0.1 eV had the right sign in 96% of pairs. Ten phonon energies were 37% too low, largely as they leave out the ions beyond the cell.", "light": "Missed. All 16 energies were too low, by 0.45 eV on average (17%; DD-r²SCAN's missed by 12% and HISS's by 11%) and by up to 1.3 in ZnO, though changes over 0.2 eV within a host all had the right sign. Ten widths in GaN were within 11% on average, but their order was unreliable.", "cross_sections": "Missed badly. 30 of 44 got a value. The 16 that release under three times their relaxation energy were off by a median factor of 10, and by up to 10⁵. The other 14 were off by a median factor of about 6,000, and by up to 10¹⁰ or more, nearly all too low, as were all 7 at attractive centres.", "barriers": "Missed. The cross-sections' own had a value for only 11, which missed by 0.02 eV on average, or as much as their size. Of the 16 classical barriers on the curves, 8 were under 0.1 eV, and the rest were 0.12 to 2.3 eV. So a high barrier or a small cross-section here doesn't show that the real capture is slow."}, "known_error": "A random sample, of 69 levels of 25 defects, was repeated in HSE06 in a cell about twice as large, at one k-point. In gaps over 2 eV the levels moved by 0.3% of the gap on average, the relaxation energies by 1.5% of their mean and the barriers by 5% of theirs. In narrower gaps those were 1.3%, 7% and 27%, the last mostly in a few cases. Cross-sections typically moved under twofold, but at worst by over 10⁵ (in Ge). By the later, fuller set of those repeats, about one in nine distances between the minima, and one in seven Huang–Rhys factors, moved by 10% or more. Searching 26 crossings in all coordinates changed their barriers by about 20% of their mean, and lowered 5 by over 0.1 eV. In a small cell, VASP's HSE06 repeated 172 sums of the two relaxation energies to 0.3% of their mean in the wider gaps, and to 0.5% in the narrower. In one more it ended in another electronic state, and was 55% higher. A barrier that rests on an extended curve is rough. Searching 47 defects again, with three times the random moves, found a state that was over 0.1 eV lower at 5 of their 154 stable charges (3%), all in oxides.", "definitions": "Q is the mass-weighted distance along the straight line from the higher charge's minimum (x = 0) to the lower's (x = 1). A charge's relaxation energy is its energy at the other's structure above its own minimum. Its phonon energy is from the cell's curvature along Q about that minimum, and its Huang–Rhys factor counts the phonons in its relaxation. A barrier on the curves is the least classical energy at which the two states meet, with the carrier at its band's edge. Tunnelling or a crossing off the line can make a real activation energy far lower, and a repulsive centre's field adds to it. Marcus's is (released − λ)²/4λ, for the mean relaxation energy λ, where the two are within twofold. A capture is inverted if it releases more than the final charge's relaxation energy. Light's energies are vertical ones, between the level and that band's edge. They're given where they lie in the gap and both charges keep the carrier on the defect, and don't show that it glows. A width is at half height, for a Gaussian. It takes one vibration along the line for all those in the cell, and so is narrower than they would give wherever soft and stiff ones both take part. A cross-section is for direct capture by many phonons alone, into one final structure, and is the coefficient over √(3kT/m), with the density-of-states mass. It leaves out capture through excited or hydrogen-like states, other vibrations, Auger capture and light, so a real one can be far larger. The carrier is taken to be in its band, though many oxides trap holes by themselves. A host's atom between the sites, with an empty site beside it, has sometimes just swung aside by about 1 Å, with its bonds whole. A small v is a vacancy.", "notes_with_values_in_HSE06_unless_they_name_another_method": ["Some of these results are doubtful; see the notes after them."], "band_gap_eV": {"HSE06": 5.77, "DD-r²SCAN": 6.95, "HISS": 6.62, "r²SCAN": 4.99}, "level_above_valence_band_eV": {"HSE06": 2.04, "DD-r²SCAN": 2.67, "HISS": 2.59, "r²SCAN": 1.48}, "distance_between_the_minima_u½Å": {"HSE06": 1.47, "DD-r²SCAN": 1.35, "HISS": 1.34, "r²SCAN": 1.37}, "longest_move_of_an_atom_Å": {"HSE06": 0.12, "DD-r²SCAN": 0.13, "HISS": 0.13, "r²SCAN": 0.11}, "part_of_each_relaxation_energy_from_ions_beyond_the_cell_eV": 0.21, "states": [{"charge": -2, "net_spin_μB": 1, "structure_in_HSE06": "One Si lies between the sites, with 4 N at 1.71 to 1.75 Å. One N lies between the sites, with 3 Si at 1.71 to 1.76 Å. A 4-fold site of Si is empty, 1.06 Å from the Si and 2.76 Å from the N. Those two atoms are 1.71 Å apart. Of the host's other atoms, these have drawn apart: Si–N from 1.73 to 2.59 Å and Si–N from 1.73 to 2.62 Å.", "relaxation_is_a_rough_one_from_an_extended_curve_in": "HSE06 and r²SCAN", "relaxation_energy_eV": {"HSE06": 0.88, "DD-r²SCAN": 0.97, "HISS": 1.01, "r²SCAN": 0.46}, "phonon_energy_meV": {"HSE06": 51, "DD-r²SCAN": 58, "HISS": 60, "r²SCAN": 48}, "Huang_Rhys_factor": {"HSE06": 15.0, "DD-r²SCAN": 15.0, "HISS": 15.0, "r²SCAN": 6.9}}, {"charge": -3, "net_spin_μB": 0, "structure_in_HSE06": "One N lies between the sites, with 3 Si at 1.74 Å. Of the host's other atoms, these have drawn apart: Si–N from 1.73 to 2.68 Å, Si–N from 1.73 to 2.68 Å and Si–N from 1.73 to 2.68 Å.", "relaxation_energy_eV": {"HSE06": 0.97, "DD-r²SCAN": 1.03, "HISS": 1.06, "r²SCAN": 0.88}, "phonon_energy_meV": {"HSE06": 56, "DD-r²SCAN": 63, "HISS": 65, "r²SCAN": 56}, "Huang_Rhys_factor": {"HSE06": 15.0, "DD-r²SCAN": 15.0, "HISS": 15.0, "r²SCAN": 14.0}}], "electron_capture": {"reaction": "N_i(-2) + e⁻ → N_i(-3)", "centre": "repulsive", "energy_released_eV": {"HSE06": 3.73, "DD-r²SCAN": 4.28, "HISS": 4.04, "r²SCAN": 3.5}, "barrier_on_the_curves_eV": {"DD-r²SCAN": "over 2.5"}, "Marcus's_barrier_eV": {"HSE06": 2.12, "DD-r²SCAN": "over 2.5", "HISS": 2.19, "r²SCAN": "over 2.5"}, "emitted_light_eV": {"HSE06": 2.76, "DD-r²SCAN": 3.25, "HISS": 2.98, "r²SCAN": 2.62}, "its_width_at_0_K_eV": {"HSE06": 0.62, "DD-r²SCAN": 0.65, "HISS": 0.66, "r²SCAN": 0.61}, "absorbed_light_that_frees_the_carrier_eV": {"DD-r²SCAN": 5.24, "HISS": 5.05}, "doubts_on_the_cross_section": "In HSE06 the capture releases over three times its relaxation energy, where one vibration gives far too little, and other routes usually take over. The coupling along the line is very weak, as it is where symmetry forbids it, so other vibrations, or a band just past the edge, may carry the capture. A point charge overstates the repulsion of so heavy or weakly screened a carrier.", "direct_multiphonon_cross_section_at_300_K_cm²": {"HSE06": "under 1e-24", "DD-r²SCAN": "under 1e-24", "HISS": "under 1e-24", "r²SCAN": "under 1e-24"}, "in_HSE06": {"coupling_eV_per_u½Å": 0.0002, "coupling_taken_at": "N_i(-2)", "Sommerfeld_factor_at_300_K": 1.1e-05}}, "hole_capture": {"reaction": "N_i(-3) + h⁺ → N_i(-2)", "centre": "attractive", "energy_released_eV": {"HSE06": 2.04, "DD-r²SCAN": 2.67, "HISS": 2.59, "r²SCAN": 1.48}, "barrier_rests_on_an_extended_curve_in": "HSE06, DD-r²SCAN, HISS and r²SCAN", "barrier_on_the_curves_eV": {"r²SCAN": "0.4 to 0.8, by where the extension begins"}, "Marcus's_barrier_eV": {"HSE06": 0.33, "DD-r²SCAN": 0.71, "HISS": 0.59, "r²SCAN": 0.25}, "emitted_light_eV": {"DD-r²SCAN": 1.71, "HISS": 1.58}, "its_width_at_0_K_eV": {"DD-r²SCAN": 0.62, "HISS": 0.64}, "absorbed_light_that_frees_the_carrier_eV": {"HSE06": 3.01, "DD-r²SCAN": 3.7, "HISS": 3.64, "r²SCAN": 2.37}, "doubts_on_the_cross_section": "An attractive centre often captures much faster through its hydrogen-like states.", "direct_multiphonon_cross_section_at_300_K_cm²": {"HSE06": 4.1e-17, "DD-r²SCAN": 1.5e-19, "HISS": 1.1e-18}, "its_range_among_the_hybrids_in_decades": 2.4, "in_HSE06": {"coupling_eV_per_u½Å": 0.01, "coupling_taken_at": "N_i(-2)", "Sommerfeld_factor_at_300_K": 62.0, "coefficient_at_300_K_cm³_per_s": 4.7e-10, "cross_section_cm²": {"150 K": 5e-17, "450 K": 5.6e-17}, "its_activation_energy_near_300_K_eV": 0.01}}, "agreement_between_methods": {"the_level_lies": {"in the gap's lower half": "HSE06, DD-r²SCAN, HISS and r²SCAN"}, "the_lower_barrier_on_the_curves_is": {"the hole's": "HSE06, DD-r²SCAN and HISS"}, "the_electron's_capture_is": {"inverted": "HSE06, DD-r²SCAN, HISS and r²SCAN"}, "the_hole's_capture_is": {"inverted": "HSE06, DD-r²SCAN, HISS and r²SCAN"}, "range_of_λ_among_the_hybrids_as_percent_of_its_mean": 11}, "atoms_in_HSE06": {"orbital_that_takes_the_carrier": "By Löwdin's projections at x = 0.5 and one k-point, which can make like atoms differ, it has 68% on N5 (mostly p), 6% on N6 (mostly p) and 6% on N7 (mostly p), and 3% on the half of the atoms that is furthest from the defect.", "bonds_and_near_distances_that_change_most_Å_from_-2_to_-3": ["Si5–N5 1.728 → 1.641", "Si4–N5 1.727 → 1.640", "Si5–N13 1.731 → 1.771", "Si4–N10 1.733 → 1.771", "Si4–N9 1.733 → 1.770", "Si5–N8 1.734 → 1.769"], "columns": "atom | place at x = 0, in Å from the defect's middle | move to x = 1, in Å | moments at x = 0 and 1, in μB | Bader charges likewise", "nearest_atoms": ["Si1 | 0.21 -0.05 0.00 | 0.09 -0.06 0.00 | 0.00 0.00 | 3.18 3.18", "N1 | -1.35 0.62 0.00 | 0.07 -0.03 0.00 | 0.00 0.00 | -2.39 -2.39", "N2 | -0.27 -1.72 0.00 | 0.00 -0.03 0.00 | 0.00 0.00 | -2.39 -2.39", "Si2 | -1.49 2.36 0.00 | 0.02 -0.04 0.00 | 0.00 0.00 | 3.18 3.18", "N3 | 1.04 0.44 -1.46 | 0.02 0.00 -0.02 | 0.00 0.00 | -2.40 -2.40", "N4 | 1.04 0.44 1.46 | 0.02 0.00 0.02 | 0.00 0.00 | -2.40 -2.40", "Si3 | -2.75 -0.45 0.00 | 0.06 0.01 0.00 | 0.00 0.00 | 3.17 3.18", "N5 | 2.58 -1.65 0.00 | -0.05 0.04 0.00 | 0.68 0.00 | -1.69 -2.30", "Si4 | 4.13 -0.89 0.00 | -0.11 -0.04 0.00 | 0.05 0.00 | 3.19 3.18", "Si5 | 2.31 -3.36 0.00 | -0.01 0.12 0.00 | 0.05 0.00 | 3.19 3.17", "N6 | 2.52 -1.59 2.83 | 0.00 0.00 0.10 | 0.05 0.00 | -2.36 -2.40", "N7 | 2.52 -1.59 -2.83 | 0.00 0.00 -0.10 | 0.05 0.00 | -2.36 -2.40", "N8 | 1.50 -3.83 -1.46 | 0.00 0.01 0.00 | 0.01 0.00 | -2.39 -2.40", "N9 | 4.96 -1.33 -1.45 | -0.01 0.00 0.00 | 0.01 0.00 | -2.39 -2.40", "N10 | 4.96 -1.33 1.46 | -0.01 0.00 0.00 | 0.01 0.00 | -2.39 -2.40", "N11 | -5.07 -1.60 0.00 | -0.03 -0.01 0.00 | 0.00 0.00 | -2.30 -2.30", "N12 | -1.28 4.98 0.01 | 0.00 0.02 0.00 | 0.00 0.00 | -2.30 -2.30", "N13 | 3.87 -4.11 0.00 | -0.01 0.03 0.00 | 0.00 0.00 | -2.40 -2.40"]}, "curves_in_HSE06": {"columns": "x | Q in u½Å | the cell's energy in eV above its own minimum, of N_i(-2) | of N_i(-3). Brackets mark a point that the curve leaves out, as one charge's electrons are changing their state there or before it, and a dash one that wasn't obtained.", "points": ["-2.02 | -2.97 | 2.588 | 6.161", "-1.47 | -2.15 | 1.391 | 4.246", "-0.95 | -1.39 | 0.593 | 2.734", "-0.45 | -0.66 | 0.137 | 1.566", "0.00 | 0.00 | 0.000 | 0.762", "0.25 | 0.37 | 0.043 | 0.435", "0.50 | 0.73 | 0.171 | 0.196", "0.75 | 1.10 | 0.381 | 0.050", "1.00 | 1.47 | (0.601) | 0.000", "1.42 | 2.08 | (0.725) | 0.147", "1.85 | 2.70 | – | 0.610", "2.27 | 3.32 | – | 1.411", "2.70 | 3.96 | – | 2.613"]}, "host_crystal": {"primitive_cell_Å": ["0.0000 0.0000 -2.9061", "3.8027 -6.5865 0.0000", "-7.6055 0.0000 0.0000"], "supercell_matrix": [[0, 2, 1], [0, 1, -1], [-4, -1, 0]], "nearest_image_Å": 13.2, "means_over_directions_in_r²SCAN": {"optical_permittivity": 4.02, "static_permittivity": 7.75, "mean_longitudinal_optical_phonon_meV": 130}, "masses_of_one_band_and_valley_in_HSE06": {"electron": {"density_of_states": 0.71, "harmonic_mean": 0.47}, "hole": {"density_of_states": 1.0, "harmonic_mean": 0.96}}}, "notes_on_the_results": {"notes_with_values_in_HSE06_unless_they_name_another_method": ["This N_i(-2) lies 0.96 eV above the lowest that was found at that charge, and so is metastable. The level between the two charges' lowest states is at 2.99 eV from the valence band's edge.", "N_i(-2) is never the lowest charge (a negative U), by at least 0.57 eV: -1 and -3 are equal at 3.57 eV from the valence band's edge.", "In HSE06, DD-r²SCAN, HISS and r²SCAN the charge correction of N_i(-3) is large or fits poorly, so the level is less sure."]}, "run_times": ["HSE06 relaxation and search for lower electronic states in our DFT code, 4 runs (169 atoms): 14 to 32 s each on one H200.", "HSE06 in our DFT code: both charges' relaxations, the points of both curves, and the searches for lower electronic states (169 atoms): 141 s on one H200.", "HSE06 relaxation of the perfect supercell, and band edges in the primitive cell, in our DFT code (168 atoms): 27 s on one H200.", "HSE06 electron–phonon couplings with the band edges in our DFT code (169 atoms): 85 s on one H200.", "DD-r²SCAN in our DFT code: both charges' relaxations, the points of both curves, and the searches for lower electronic states (169 atoms): 129 s on one H200.", "DD-r²SCAN relaxation of the perfect supercell, and band edges in the primitive cell, in our DFT code (168 atoms): 17 s on one H200.", "HISS in our DFT code: both charges' relaxations, the points of both curves, and the searches for lower electronic states (169 atoms): 144 s on one H200.", "HISS relaxation of the perfect supercell, and band edges in the primitive cell, in our DFT code (168 atoms): 37 s on one H200.", "r²SCAN in our DFT code: both charges' relaxations, the points of both curves, and the searches for lower electronic states (169 atoms): 538 s on 32 vCPUs (Intel Xeon).", "r²SCAN relaxation of the perfect supercell, and band edges in the primitive cell, in our DFT code (168 atoms): 12 s on 32 vCPUs (AMD EPYC)."]}